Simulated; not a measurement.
{"formula": "Cs2NbF6", "space_group": "C2/m", "property": "band gap", "method": {"name": "HSE06, without phonons or spin–orbit coupling", "program": "dft", "known_error": "In our one test on a magnet of a 4d or 5d metal HSE06's gap was about 2 eV wider than the measured one, and in 44 magnetic insulators of 3d metals it missed by 0.7 eV on average."}, "notes": ["The least direct gap is taken within one spin.", "An atomic sphere holds only a third to three quarters of a 4d or 5d ion's spin.", "Coordinates of k are in the reciprocal axes of the conventional cell.", "The remaining notes are on the crystal's structure and ground state.", "r²SCAN can choose the wrong magnetic order, or give one to a crystal that really has none."], "caution": "The crystal's structure or ground state is in some doubt; see the notes after the results.", "structure": {"cell": {"a": 10.759, "b": 6.441, "c": 4.997, "beta": 90.63}, "sites": [["Cs", "4i", 0.3353, 0, 0.2988], ["Nb", "2a", 0, 0, 0], ["F", "4i", 0.1422, 0, 0.7625], ["F", "8j", 0.0778, 0.2312, 0.214]], "relaxed_in": "r²SCAN", "starting_structure": "a calculated one from the Materials Project"}, "values": {"band_gap_eV": 2.31, "gap_type": "indirect, but nearly direct", "valence_top_at": "zone-boundary point k = (0.5, 0.5, 0)", "conduction_bottom_at": "Γ", "least_direct_gap_eV": 2.33, "least_direct_gap_at": "zone-boundary point k = (0.5, 0.5, 0)", "sizes_of_the_largest_moments_within_atomic_spheres_μB": {"Nb": 0.48}}, "ground_state": {"method": "r²SCAN", "program": "dft", "energy_above_hull_meV_per_atom": 0, "band_gap_eV": 0.79, "magnetic_order": "ferromagnetic", "kind_of_order_is_decided_in_this_method": false}, "notes_on_the_results": {"notes": ["Both edges belong to the majority spin.", "The remaining notes are on the crystal's structure and ground state.", "The crystal's relaxation began in space group P-3m1 with 9 atoms in the primitive cell, and didn't keep that symmetry.", "The magnetic order is undecided, since the lowest states are too close to rank with confidence."]}, "run_times": {"this_property": ["HSE06 single point with band energies (9 atoms, 50 k-points, bands at 4 k-points, spin-polarised): 85 s on 16 vCPUs (AMD EPYC)."]}}